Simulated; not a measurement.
{"formula": "Pd9Cu2Te", "space_group": "P4/mmm", "property": "Bader charges", "method": {"name": "r²SCAN, with Bader's analysis of the density", "program": "our DFT code", "known_error": "In our tests on over 100 crystals, our DFT code's and VASP's mean charges of an element differed by 0.01 e in the median, and by about 0.3 e at most, in perchlorates, where our DFT code's match a calculation with all the electrons."}, "notes": ["A Bader charge is not an oxidation state: in a salt it's usually smaller, and in an alloy it also counts how the atoms share the space.", "Our own script averages the atoms' charges, and gives any maximum of the density on a bond between two like atoms of a non-metal or metalloid to those atoms.", "Electrons between the atoms, as in an electride, count as an atom's unless the density has a maximum there.", "The values leave out spin–orbit coupling."], "caution": "The crystal's structure or ground state is in some doubt; see the notes after the results.", "values": {"mean_charges_e": {"Pd": -0.11, "Cu": 0.31, "Te": 0.39}, "mean_basin_volumes_Å3": {"Pd": 15.4, "Cu": 11.4, "Te": 18.3}}, "structure": {"cell": {"a": 3.952, "c": 11.508}, "sites": [["Pd", "1a", 0, 0, 0], ["Pd", "2e", 0, 0.5, 0.5], ["Pd", "2g", 0, 0, 0.3407], ["Pd", "4i", 0, 0.5, 0.1793], ["Cu", "2h", 0.5, 0.5, 0.3416], ["Te", "1c", 0.5, 0.5, 0]], "relaxed_in": "r²SCAN", "starting_structure": "a calculated one from the Alexandria database"}, "ground_state": {"method": "r²SCAN", "program": "our DFT code", "energy_above_hull_meV_per_atom": 50, "magnetic_order": "ferromagnetic", "kind_of_order_is_decided_in_this_method": false}, "notes_on_the_results": {"notes": ["The remaining notes are on the crystal's structure and ground state.", "The magnetic order is undecided, since the lowest states are too close to rank with confidence. DFT often gives a metal weak moments that the real one lacks, so this one's may not be real.", "Spin–orbit coupling takes the ground state's largest spin moment from 0.16 to 0.06 μB."]}, "run_times": {"this_property": ["Our DFT code, r²SCAN single point with Bader charges (12 atoms, 486 k-points, spin-polarised): 42 s on 16 vCPUs (AMD EPYC)."]}}